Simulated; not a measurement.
{"formula": "Na4Sc3VO8", "space_group": "R-3m", "property": "band gap", "method": {"name": "HSE06, without phonons or spin–orbit coupling", "program": "dft", "known_error": "In our tests on seven magnetic oxides of Ti or V, HSE06's gap was 0.9 to 2.2 eV wider than the measured one."}, "notes": ["Excitations within a partly filled d shell can absorb light far below this gap.", "The remaining notes are on the crystal's structure and ground state.", "r²SCAN+U can choose the wrong magnetic order, or give one to a crystal that really has none."], "values": {"band_gap_eV": 3.05, "gap_type": null, "least_direct_gap_eV": null, "sizes_of_the_largest_moments_within_atomic_spheres_μB": {"V": 1.58}}, "structure": {"cell": {"a": 6.242, "c": 16.151}, "sites": [["Na", "3a", 0, 0, 0], ["Na", "9e", 0.5, 0, 0], ["Sc", "9d", 0.5, 0, 0.5], ["V", "3b", 0, 0, 0.5], ["O", "6c", 0, 0, 0.2348], ["O", "18h", 0.1634, 0.8366, 0.568]], "relaxed_in": "r²SCAN+U (U = 1 eV on V)", "starting_structure": "a calculated one from the Alexandria database"}, "ground_state": {"method": "r²SCAN+U", "program": "dft", "energy_above_hull_meV_per_atom": 12, "band_gap_eV": 1.55, "magnetic_order": "antiferromagnetic"}, "notes_on_the_results": {"notes": ["Whether the gap is direct is left open, since the calculated cell, of 32 atoms, is nearly 8 copies of a smaller one, whose bands it folds together."]}, "run_times": {"this_property": ["HSE06 single point with band energies (32 atoms, 24 k-points, bands at 5 k-points, spin-polarised): 3.7 min on 16 vCPUs (Intel Xeon)."]}}